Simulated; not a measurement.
{"formula": "Mn2Fe3Cr(PO4)6", "space_group": "P1", "property": "orbital make-up of the electronic states", "method": {"name": "r²SCAN+U (U = 1.7 eV on Mn, 2.5 eV on Fe and 1 eV on Cr), with Löwdin's projections of the states", "program": "our DFT code", "known_error": "In our tests on eleven compounds of Cr to Ni, VASP's U, which acts on other orbitals than our DFT code's, gave the d states 1 to 9 points more of the valence edge, in one made the lowest empty state another band's, and moved the d states' centre up by up to 0.4 eV and the anion's p down by up to 0.6 in the five where those were compared, while another choice of orbitals often changes a share by 10 to 60% of itself."}, "notes": ["Our DFT code projects the states on free atoms' orbitals, made orthogonal by Löwdin's method, and our own script averages over energy, so counts and shares are approximate.", "A shell's centre is the mean energy of the middle 80% of its filled states, over all its element's atoms, and its marks are the means around their 10% and 90% points. Its count includes its share of the bonds, so a formally empty shell has one too.", "What a shell has below the lowest energy that is counted, as in the 2s bands of N, O and F, is left out, so its count can be short.", "Energies are from the valence-band top, and states are counted down to −12 eV. A shell may have gaps between its marks, so its centre is a mean and needn't be a level. Weight in a distant band can pull a mark far out, and the centre too.", "The U lowers the filled states of the shell that it acts on and raises the empty ones, so these figures depend on its size.", "The shares of the highest filled and the lowest empty state are means over any states that are degenerate with them. Those within 0.3 eV can differ, since a flatter band nearby can outweigh that state.", "The rest of the states lies in shells that aren't named, such as most elements' outer s, or in no orbital, as between the atoms. Most metals' empty p shells aren't projected on, so their neighbours' counts and shares take in part of that weight.", "The remaining notes are on the crystal's structure and ground state.", "In our tests on oxides, the gap in r²SCAN with a U missed measured ones by 0.5 eV on average, and was about as often too wide as too narrow.", "r²SCAN+U can choose the wrong magnetic order, or give one to a crystal that really has none.", "With a U, an order of the d orbitals can distort a crystal far more than it really does."], "caution": "The crystal's structure or ground state is in some doubt; see the notes after the results.", "structure": {"cell": {"a": 8.367, "b": 8.392, "c": 8.523, "alpha": 118.92, "beta": 91.07, "gamma": 118.9}, "sites": [["Mn", "1a", 0, 0, 0], ["Mn", "1a", 0.4975, 0.0009, 0.5029], ["Fe", "1a", 0.1425, 0.6996, 0.8456], ["Fe", "1a", 0.3588, 0.2891, 0.6463], ["Fe", "1a", 0.8568, 0.2949, 0.1476], ["Cr", "1a", 0.6413, 0.7126, 0.3562], ["P", "1a", 0.0378, 0.793, 0.2462], ["P", "1a", 0.2526, 0.5029, 0.4549], ["P", "1a", 0.451, 0.2103, 0.9645], ["P", "1a", 0.5518, 0.7856, 0.0385], ["P", "1a", 0.7506, 0.4963, 0.5399], ["P", "1a", 0.9568, 0.1944, 0.7451], ["O", "1a", 0.0407, 0.8309, 0.0831], ["O", "1a", 0.0907, 0.3219, 0.2617], ["O", "1a", 0.1127, 0.1681, 0.6789], ["O", "1a", 0.1947, 0.6306, 0.612], ["O", "1a", 0.2359, 0.9652, 0.4023], ["O", "1a", 0.2467, 0.0353, 0.9499], ["O", "1a", 0.3239, 0.3928, 0.5028], ["O", "1a", 0.3901, 0.8101, 0.9998], ["O", "1a", 0.4144, 0.6793, 0.4308], ["O", "1a", 0.4382, 0.1702, 0.7672], ["O", "1a", 0.4944, 0.4325, 0.1214], ["O", "1a", 0.5157, 0.5683, 0.8877], ["O", "1a", 0.5733, 0.8282, 0.24], ["O", "1a", 0.5899, 0.3153, 0.5554], ["O", "1a", 0.6018, 0.1742, 0.0089], ["O", "1a", 0.6816, 0.6149, 0.4954], ["O", "1a", 0.7534, 0.9655, 0.0558], ["O", "1a", 0.7553, 0.0157, 0.5886], ["O", "1a", 0.8215, 0.3866, 0.3881], ["O", "1a", 0.8788, 0.8141, 0.3185], ["O", "1a", 0.9104, 0.6808, 0.7344], ["O", "1a", 0.9482, 0.1622, 0.9124], ["O", "1a", 0.9923, 0.415, 0.8073], ["O", "1a", 0.9969, 0.5676, 0.1686]], "relaxed_in": "r²SCAN+U (U = 1.7 eV on Mn, 2.5 eV on Fe and 1 eV on Cr)", "starting_structure": "a calculated one from the Materials Project"}, "values": {"filled_shells": {"Mn 3d": {"electrons_per_atom": 5.0, "centre_eV": -3.16, "lower_mark_eV": -5.9, "upper_mark_eV": -0.8}, "Fe 3d": {"electrons_per_atom": 5.6, "centre_eV": -6.18, "lower_mark_eV": -8.2, "upper_mark_eV": -2.3}, "Cr 3d": {"electrons_per_atom": 3.9, "centre_eV": -3.54, "lower_mark_eV": -7.2, "upper_mark_eV": -0.6}, "P 3p": {"electrons_per_atom": 1.0, "centre_eV": -5.75, "lower_mark_eV": -7.6, "upper_mark_eV": -2.8}, "O 2p": {"electrons_per_atom": 5.1, "centre_eV": -3.57, "lower_mark_eV": -7.5, "upper_mark_eV": -1.0}}, "shares_within_0.3_eV_of_the_valence_band_top_percent": {"O 2p": 49, "Mn 3d": 37, "Cr 3d": 9, "Fe 3d": 1, "P 3p": 1, "the rest": 4}, "shares_within_0.3_eV_of_the_conduction_band_bottom_percent": {"O 2p": 44, "Mn 3d": 25, "Cr 3d": 24, "Fe 3d": 1, "P 3p": 1, "the rest": 5}, "shares_of_the_highest_filled_state_percent": {"O 2p": 48, "Mn 3d": 45, "Cr 3d": 1, "Fe 3d": 1, "the rest": 4}, "shares_of_the_lowest_empty_state_percent": {"O 2p": 42, "Cr 3d": 26, "Mn 3d": 25, "P 3p": 1, "Fe 3d": 1, "the rest": 5}, "other_spins_edge_below_the_valence_band_top_eV": 0.56, "other_spins_edge_above_the_conduction_band_bottom_eV": 1.99, "top_and_bottom_have_opposite_spins": false}, "ground_state": {"method": "r²SCAN+U", "program": "our DFT code", "energy_above_hull_meV_per_atom": 49, "magnetic_order": "ferrimagnetic", "kind_of_order_is_decided_in_this_method": false}, "notes_on_the_results": {"notes": ["The remaining notes are on the crystal's structure and ground state.", "The crystal's relaxation began in space group R3 with 36 atoms in the primitive cell, and didn't keep that symmetry.", "The magnetic order is undecided, since the lowest states are too close to rank with confidence.", "The electrons with a U may settle in several states, and this is the lowest that a search found in this cell."]}, "run_times": {"this_property": ["Our DFT code, r²SCAN+U single point with density of states (36 atoms, 100 k-points, 576-point k-mesh for the density of states, spin-polarised): 14 min on 16 vCPUs (AMD EPYC)."]}}